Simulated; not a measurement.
{"formula": "Na2AgNbSe4", "space_group": "I-42m", "property": "relaxed structure and formation energy", "method": {"name": "r²SCAN", "program": "dft", "known_error": "On compounds other than oxides and halides in our tests, it missed measured formation enthalpies by 0.06 eV per atom and volumes by 1.6% on average. Its competing phases and elements may have used any of our builds. Put on one zero, their energies agreed within 0.13 meV per atom in nine of ten, but about one magnetic run in fifty ended in another state."}, "notes": ["A learned potential took the relaxation's first steps, and DFT finished it. No distortion of lower symmetry was looked for, except any that an order of spins or orbitals brings, so the crystal may be unstable against one.", "The hull is built from a list of measured and predicted phases of these elements, in the same method. Most of those were relaxed by a learned potential and then loosely by DFT, which in a few left the potential's cell as it was.", "In our tests the cohesive energies of 22 transition metals missed by 0.4 eV per atom on average, and a compound carries its elements' errors in proportion.", "The formation energy is relative to bcc Na, fcc Ag, bcc Nb and trigonal Se.", "Our list of phases has no other structure of this formula, so none was compared.", "r²SCAN puts Cu's and Ag's filled d levels too high, so such a compound's gap is typically 0.6 to 1.1 eV too narrow, and can close."], "values": {"formation_energy_eV_per_atom": -0.907, "energy_above_hull_meV_per_atom": 38, "cohesive_energy_eV_per_atom": 3.6, "band_gap_eV": 1.2, "gap_is_direct": true, "least_direct_gap_eV": 1.2, "density_g_per_cm3": 4.78, "volume_Å3_per_atom": 24.41, "magnetic_order": "none", "dimensions_of_bonding": 3, "is_polar": false, "nearest_neighbours_Å": {"Nb–Se": 2.43, "Ag–Se": 2.72, "Na–Se": 3.16}, "neighbours": {"Na": "8 Se (4 at 3.16 and 4 at 3.39 Å) and 2 Na at 3.31 Å", "Ag": "4 Se at 2.72 Å and 2 Nb at 3.31 Å [AgSe₄ tetrahedron, angles 92 to 119°]", "Nb": "4 Se at 2.43 Å and 2 Ag at 3.31 Å [NbSe₄ tetrahedron]", "Se": "1 Nb at 2.43 Å, 1 Ag at 2.72 Å (Nb–Se–Ag 80°) and 4 Na (2 at 3.16 and 2 at 3.39 Å)"}, "shortest_distances_of_other_pairs_Å": {"Na–Ag": 3.84, "Na–Nb": 3.84}, "lowest_mixture_of_other_formulas": [{"formula": "Na3NbSe4", "space_group": "C2/m", "share_of_atoms": 0.667, "formation_energy_eV_per_atom": -1.168, "structure_is_by_analogy": true}, {"formula": "Ag3NbSe4", "space_group": "P-43m", "share_of_atoms": 0.333, "formation_energy_eV_per_atom": -0.499, "structure_is_by_analogy": true}], "energy_above_that_mixture_meV_per_atom": 38}, "structure": {"cell": {"a": 7.683, "c": 6.618}, "sites": [["Na", "4c", 0, 0.5, 0], ["Ag", "2a", 0, 0, 0], ["Nb", "2b", 0, 0, 0.5], ["Se", "8i", 0.1807, 0.1807, 0.2847]], "relaxed_in": "r²SCAN", "before_relaxation": {"source": "a calculated one from the Alexandria database", "space_group": "I-42m", "cell": {"a": 7.747, "c": 6.619}, "sites": [["Na", "4c", 0, 0.5, 0], ["Ag", "2a", 0, 0, 0], ["Nb", "2b", 0, 0, 0.5], ["Se", "8i", 0.1813, 0.1813, 0.2838]]}}, "notes_on_the_results": {"notes": ["Through its 8 Se, Na shares faces with 2 Na, edges with 4 Na, 2 Ag and 2 Nb, and corners with 8 Na, 4 Ag and 4 Nb. Through its 4 Se, Ag shares edges with 4 Na and 2 Nb, and corners with 8 Na. Through its 4 Se, Nb shares edges with 4 Na and 2 Ag, and corners with 8 Na.", "No moments survive from a start with parallel spins.", "The band gap is direct, at the zone-boundary point k = (1, 0, 0). Here k is in the reciprocal axes of the conventional cell."]}, "run_times": {"relaxation_and_ground_state": ["The learned potential PET-MAD, first guess at the structure, which DFT may not use (8 atoms): 12 s on 4 vCPUs (Intel Xeon).", "r²SCAN single point, 2 runs (8 atoms): 10 s (192 k-points) and 11 s (45 k-points, spin-polarised) on 4 vCPUs (Intel Xeon).", "r²SCAN relaxation (8 atoms, 45 k-points, 5 steps): 11 s on 4 vCPUs (Intel Xeon).", "r²SCAN single point with band energies, 4 runs (8 atoms, 45 k-points): from 8 s (bands at 8 k-points) to 11 s (bands at 11 k-points) on 4 vCPUs (Intel Xeon), summing to 39 s.", "Together these used 5.5 vCPU-minutes."]}}